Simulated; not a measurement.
{"material": "amorphous Ge₃₃As₂₅Te₄₂", "family": "selector and phase-change alloys", "design": {"base": "Te", "second": "As", "second_percent": 25, "third": "Ge", "third_percent": 33, "fourth": null, "fourth_percent": 0}, "nominal_atomic_percent": {"As": 25.0, "Ge": 33.0, "Te": 42.0}, "method": "A learned potential (a NEP) cooled 6 melts of about 100 atoms (starting temperature 1200 K) at 0.7 K/ps, under 0.3 GPa, and another, PET-MAD, annealed them. r²SCAN+rVV10 then relaxed each glass's atoms and volume at 0 K. The melts were cooled under a load, which was chosen to bring six trial glasses near their measured densities. So fast a quench leaves more disorder than a real glass has, and the composition may really crystallise or unmix. The cells were relaxed in r²SCAN+rVV10 at one k-point, without spin, first by VASP and then more tightly by our DFT code, which moved a cell's atoms by up to 0.17 Å. The density, the neighbours, the spectrum and HSE06's levels are our DFT code's, of the cells as it left them. The moduli, the formation energy and any dielectric constant are VASP's, of the cells as VASP had left them. A cell counts as relaxed if no force is over 0.15 eV/Å. A learned potential proposes how the ions follow a strain or a field, and directions in which it slides are pinned. That can leave one cell's modulus a fifth too high. The moduli are Voigt's averages, an upper bound. Neighbours are counted within 0.4 Å of the sum of their covalent radii but not across four-membered rings, and their means are over the atoms. The mean bond length averages each kind of bond's median. The formation energy is from the elements' crystals and molecules, whose runs had their own cutoff and k-meshes, with no correction. The electrons' responses are plain r²SCAN's. The spectrum is our DFT code's, of independent electrons on a 2×2×2 mesh, with the empty bands raised by HSE06's shift. Tauc's line is fitted where α is 100,000 to 400,000 per cm. The index is at 1550 nm, from that spectrum alone. The index leaves out the defects' absorption, below the Tauc gap or under 0.25 eV in r²SCAN. A nearly gapless cell's index can be a fifth from the others'. In plain r²SCAN the mean gap of the cells is 0.42 eV at Γ, but 0.28 eV on the spectrum's mesh, so a gap at Γ can overstate a cell's band gap.", "check_against_measurements": {"summary": "Against measurements on chalcogenide films and glasses, this method's mean error, and its root-mean-square error in a change, were: density 3% low and 4% (32 cases, and 1 with no value); Young's modulus 14% low and 20% (32 cases); index 7% high and 11% (18 cases); dielectric constant κ 4% high and 24% (8 cases, and 2 with no value); Tauc gap 22% low and 29% (27 cases). Over amorphous materials of all sorts, they were 1% high and 2% for 50 bond lengths, and 1% high and 13% for 53 coordination numbers. Between like materials the Tauc gap did no better than predicting no change. There were too few cases to judge dielectric constant κ. No formation energy or thermal conductivity was compared. The check didn't have our DFT code's relaxation, spectra and levels, so the errors with those are untested.", "properties": {"density": {"bar": "met", "least_change_taken_as_resolved": "10%"}, "Young's modulus": {"bar": "missed, with an error in a change of 20%, against a bar of 13% and 44% for predicting no change", "least_change_taken_as_resolved": "22%"}, "refractive index": {"bar": "missed, with an error in a change of 11%, against a bar of 3.5% and 22% for predicting no change", "least_change_taken_as_resolved": "13%"}, "mean bond length": {"bar": "missed, with an error in a change of 2.7% among films, against a bar of 2% and 22% for predicting no change", "least_change_taken_as_resolved": "4%"}, "mean coordination number": {"bar": "missed, with an error in a change of 13% (15% among films), against a bar of 10% and 69% for predicting no change", "least_change_taken_as_resolved": "17%"}}, "failed": {"Tauc gap, between like materials": "an error in a change of 29%, against a bar of 9% and 24% for predicting no change"}}, "density_g_per_cm3": {"mean": 5.298, "standard_error": 0.04, "cells": 6}, "youngs_modulus_gpa": null, "refractive_index": null, "static_dielectric_constant": null, "tauc_gap_ev": {"mean": 0.479, "standard_error": 0.051, "cells": 6}, "mean_coordination": {"mean": 2.953, "standard_error": 0.018, "cells": 6}, "mean_bond_length_angstrom": {"mean": 2.602, "standard_error": 0.007, "cells": 6}, "formation_energy_ev_per_atom": {"mean": 0.078, "standard_error": 0.005, "cells": 6}, "reuss_lower_bound_on_youngs_modulus_gpa": null, "neighbours": {"As": {"As": {"number": 1.147, "median_distance_angstrom": 2.493}, "Ge": {"number": 1.26, "median_distance_angstrom": 2.485}, "Te": {"number": 0.633, "median_distance_angstrom": 2.642}}, "Ge": {"As": {"number": 0.955, "median_distance_angstrom": 2.485}, "Ge": {"number": 0.485, "median_distance_angstrom": 2.524}, "Te": {"number": 2.318, "median_distance_angstrom": 2.666}}, "Te": {"As": {"number": 0.377, "median_distance_angstrom": 2.642}, "Ge": {"number": 1.821, "median_distance_angstrom": 2.666}, "Te": {"number": 0.071, "median_distance_angstrom": 2.816}}}, "spectrum": {"note": "Near and below the gap it includes the defect states that so fast a quench leaves. There one cell's transition can dominate, and so coarse a mesh can exaggerate it. Points that those lowest transitions dominate are left out.", "photon_energy_ev": [1.0, 1.5, 2.0, 2.5, 3.0, 3.5], "epsilon_2": [7.596, 10.885, 12.949, 13.837, 14.363, 14.876]}, "each_cells_hse06_gap_between_levels_at_gamma_ev": [0.527, 0.702, 0.648, 0.742, 0.598, 0.705], "hse06_shift_of_the_spectrum_ev": 0.288, "each_cells_refractive_index": [null, 4.584, 4.209, 4.357, 4.702, 4.377], "notes_on_the_results": {"why_null": "Values of refractive_index and each_cells_refractive_index that aren't known to be sound are left out. Values of youngs_modulus_gpa, reuss_lower_bound_on_youngs_modulus_gpa and static_dielectric_constant that aren't known to be sound are left out.", "remarks": ["Cell 1 gave no response to a field. As VASP had left it, its gap in r²SCAN is under 0.25 eV on the spectrum's finer mesh, which is too narrow for a finite field, and its response is left out.", "HSE06's highest filled and lowest empty levels at Γ may be a defect's.", "HSE06's shift is how much further apart it puts the six levels on each side of the gap, on average, than r²SCAN does.", "Tauc's line is fitted to the cells' mean r²SCAN spectrum of independent electrons, raised by HSE06's shift, where α is 100,000 to 400,000 cm⁻¹.", "The cells that have a spectrum have a mean density of 5.298 g/cm³."]}, "run_times": ["melt and quench on a learned NEP in LAMMPS, and an anneal on PET-MAD-S 1.6, 6 runs (97 to 103 atoms): 1,093 to 1,542 s each on 4 vCPUs (AMD EPYC).", "r²SCAN+rVV10 relaxation in our DFT code, 6 runs (97 to 103 atoms): 72 to 186 s each on 8 vCPUs (AMD EPYC).", "r²SCAN optical spectrum and HSE06 levels in our DFT code, 6 runs (97 to 103 atoms): 103 to 265 s each on 16 vCPUs (AMD EPYC, Intel Xeon)."]}